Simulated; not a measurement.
{"formula": "CuC3NH4I", "space_group": "P-1", "property": "point defect", "of": {"defect": "Si on N's site"}, "method": {"name": "DD-RSH-CAM supercell at one k-point, with the atoms held where r²SCAN+rVV10 left them after a search in PBEsol, and corrected for its size", "program": "VASP 6.6.1, with our DFT code for the band gap and the permittivities, and pydefect 0.10.1 for the correction", "known_error": "Four deep acceptors' levels were 0.4 to 1.2 eV deeper than measured."}, "notes": ["Charges from +1 to −1 were calculated, in a supercell of 100 atoms whose images lie 10.3 Å apart. There, at one mean-value k-point, away from Γ, VASP relaxed eight defect structures with PBEsol, and then, with r²SCAN+rVV10, the best at each charge that the defect held. A relaxation stops, often at its first step in the second functional, once it is predicted to gain under 4 meV more in the first or 8 meV in the second, and that gain is counted. One that runs out of steps may have up to 50 meV left. The size correction (after Kumagai and Oba) uses a static permittivity of 4.2 to 5.9 by axis.", "Only the nearest neighbours are listed, so longer bonds may be left out.", "The remaining notes are on the crystal's structure and ground state.", "Another structure of this formula may hold other molecules, as an isomer does, and then isn't a form of the same compound.", "r²SCAN binds monovalent Cu in halides too weakly against divalent Cu and the metal, by 0.3 to 0.5 eV for each Cu atom in our tests against measurement. So it makes the real CuCl, CuBr and CuI unstable, and halides with less Cu too stable.", "r²SCAN+rVV10 puts Cu's and Ag's filled d levels too high, so such a compound's gap is typically 0.6 to 1.1 eV too narrow, and can close."], "caution": "Some of these results are doubtful; see the notes after them.", "values": {"host_band_gap_eV": 3.36, "stable_charges": [1, 0, -1], "transition_levels": [{"charges": "+1/0", "above_valence_band_eV": 0.97, "below_conduction_band_eV": 2.39}, {"charges": "0/-1", "above_valence_band_eV": 1.96, "below_conduction_band_eV": 1.41}]}, "structure": {"cell": {"a": 4.204, "b": 7.983, "c": 8.173, "alpha": 111.43, "beta": 102.87, "gamma": 93.07}, "sites": [["N", "2i", 0.1155, 0.1502, 0.1651], ["H", "2i", 0.1502, -0.0078, 0.7299], ["H", "2i", 0.2705, 0.4176, 0.032], ["H", "2i", 0.3819, 0.6455, 0.8532], ["H", "2i", 0.5077, 0.2731, 0.9037], ["Cu", "2i", 0.2769, 0.3587, 0.404], ["C", "2i", 0.0817, 0.9958, 0.8513], ["C", "2i", 0.1998, 0.1461, 0.0137], ["C", "2i", 0.4131, 0.3055, 0.0239], ["I", "2i", 0.1716, 0.6832, 0.407]], "relaxed_in": "r²SCAN+rVV10", "starting_structure": "a measured one from the Crystallography Open Database"}, "ground_state": {"method": "r²SCAN+rVV10", "program": "our DFT code", "energy_above_hull_meV_per_atom": 189, "magnetic_order": "none"}, "notes_on_the_results": {"notes": ["VASP then ran DD-RSH-CAM on three of the defect's structures and on the perfect cell, with the atoms held. Those are the states that were stable in r²SCAN or might become so, and the hybrid hasn't tested any other charge. The valence-band top is the perfect cell's highest level, moved by r²SCAN's step from its k-point to the true top, and the gap of 3.4 eV is DD-RSH-CAM's by our DFT code. These values leave out spin–orbit coupling, which narrows the ground state's gap by 0.06 eV. DD-RSH-CAM's share of exact exchange falls from 100% at short range to 24% at long range, which is the inverse of the crystal's electronic permittivity, and is half way between at 0.4 Å. In our tests DD-RSH-CAM gives Cu₂O its measured gap, but makes those of CuCl, CuBr and CuI 0.5 to 0.8 eV too wide.", "As the Fermi level rises through the gap, the defect's charge goes from +1 to 0, then −1. (+1/0) lies 0.97 eV above the valence-band top and 2.39 eV below the conduction-band bottom. (0/−1) lies 1.96 eV above the valence-band top and 1.41 eV below the conduction-band bottom.", "Counting from the valence-band top, the study from r²SCAN+rVV10's energies, in HSE06's gap of 2.0 eV, has (+1/0) at 0.35 eV; (0/−1) at 1.19 eV. That puts (+1/0) 1.68 eV and (0/−1) 0.84 eV below HSE06's conduction-band bottom.", "At a charge of −1, it has 2 C at 1.80 Å and 1 Cu at 2.17 Å, where N had 2 C at 1.35 Å and 1 Cu at 1.99 Å, and lies 0.3 Å off the site. At a charge of 0, with one unpaired electron and 66% of the atoms' spin on one Cu, it has 2 C at 1.78 Å, where N had 2 C at 1.35 Å, and lies 0.3 Å off the site. At a charge of +1, it has 2 C at 1.78 Å, where N had 2 C at 1.35 Å, and lies 0.6 Å off the site, and one Cu atom has moved 1.1 Å away from the defect's site.", "At a charge of +1, DD-RSH-CAM leaves a force of 1.2 eV/Å, net of any in the perfect cell, on an atom, so that state might gain up to some tenths of an eV by relaxing.", "The remaining notes are on the crystal's structure and ground state.", "Its volume ends 6% smaller than in the measured structure from which it began. The calculation leaves out thermal and zero-point expansion.", "Another structure of this formula, a measured one (COD 7217320) in space group Pcca, lies 5 meV per atom below the crystal."]}, "run_times": {"this_property": ["Our DFT code, r²SCAN DFPT permittivity and Born charges with their ground state (20 atoms, 112 k-points, further k-points of its own for the field's response): 46 s on 16 vCPUs (Intel Xeon).", "Our DFT code, RPA@r²SCAN dielectric matrix at one q-point with its ground state (20 atoms, 2 k-points, 1,027 empty bands, 150 eV screening cutoff): 25 s on 16 vCPUs (Intel Xeon).", "Our DFT code, DD-RSH-CAM single point (20 atoms, 72 k-points): 4.9 min on 16 vCPUs (Intel Xeon).", "Our DFT code, DD-RSH-CAM's screened stand-in single point with band energies (20 atoms, 72 k-points, bands at 5 k-points): 4.2 min on 16 vCPUs (Intel Xeon).", "Our DFT code, r²SCAN single point (20 atoms, 48 k-points): 27 s on 4 vCPUs (Intel Xeon).", "Our DFT code, r²SCAN single point (20 atoms, 168 k-points): 22 s on 16 vCPUs (Intel Xeon).", "Our DFT code, r²SCAN single point with band energies, 4 runs (20 atoms): from 8 s (48 k-points, bands at 30 k-points) to 12 s (48 k-points, bands at 170 k-points) on 16 vCPUs (Intel Xeon), summing to 41 s.", "Our DFT code, HSE06 single point with band energies (20 atoms, 72 k-points, bands at 6 k-points): 5.3 min on 16 vCPUs (Intel Xeon).", "Our DFT code, r²SCAN DFPT Γ-point phonons, permittivity and Born charges with their ground state (20 atoms, 112 k-points, further k-points of its own for the field's response): 2.0 min on 16 vCPUs (Intel Xeon).", "pydefect, finite-size charge corrections, 9 runs: 2 to 5 s each on 4 vCPUs (AMD EPYC), summing to 24 s.", "Its runs, timed or not, include those on the perfect crystal, and the semilocal search for the defect's structures."]}}